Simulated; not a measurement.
{"formula": "NbMnGe", "space_group": "P4/nmm", "property": "magnetocrystalline anisotropy and orbital moments", "method": {"name": "r²SCAN with spin–orbit coupling, in the projected form, by second variation, summed by tetrahedra", "program": "dft", "known_error": "On 20 ferromagnetic metals in our tests, given their measured structures and orders, it had the measured easy direction for 16 and the anisotropy constant within a factor of two for 10, but another order can reverse its sign. r²SCAN has no unique form for spins that can tilt. On 60 random magnets with small cells, in the DFT code but with smearing, older PAW data and coarser k-meshes, the spin–orbit part in its multicollinear form, which we trust less, differed from the projected form's by a median of 21%, and had the other sign for 6. In the projected form, second variation came within 10% of self-consistent runs for 56 of the 58 of those that had both."}, "notes": ["The anisotropy field is 2K/M, the magnetic hardness is √(K/μ₀M²), and the bound on the energy product is for a coercivity as large as that field.", "The anisotropy is for 0 K, and includes the dipolar energy. We haven't tested the orbital moments against measurements.", "The remaining notes are on the crystal's structure and ground state.", "r²SCAN can give a metal moments that are too large, or that the real one lacks, and can choose the wrong order."], "structure": {"origin_choice": 2, "cell": {"a": 3.621, "c": 6.857}, "sites": [["Nb", "2c", 0.25, 0.25, 0.3586], ["Mn", "2a", 0.75, 0.25, 0], ["Ge", "2c", 0.25, 0.25, 0.752]], "relaxed_in": "r²SCAN", "starting_structure": "a calculated one from the Alexandria database"}, "values": {"anisotropy_constant_MJ_per_m3": 1.09, "anisotropy_energy_meV_per_magnetic_atom": 0.3, "easy_axis": "c", "direction_is_clear_of_the_k_point_error": true, "anisotropy_field_T": 4.4, "magnetic_hardness_parameter": 1.89, "bound_on_the_energy_product_kJ_per_m3": 76, "spin_magnetisation_T": 0.62, "orbital_moments_μB": {"spins along c": {"Nb": -0.003, "Mn": 0.017}, "spins along a": {"Nb": -0.011, "Mn": 0.029}}}, "ground_state": {"method": "r²SCAN", "program": "dft", "energy_above_hull_meV_per_atom": 57, "magnetic_order": "ferromagnetic"}, "notes_on_the_results": {"notes": ["Spin–orbit coupling is added to the collinear state by second variation. In r²SCAN the spin moments within atomic spheres are Nb −0.10, Mn 2.55, Ge −0.05 μB.", "The easy axis is c. Spins at right angles to it, along a, cost 0.305 meV per magnetic atom more, so K = 1.09 MJ/m³, to within about 0.04 from the k-points and how they are summed.", "In meV per magnetic atom, the energy along a less that along c is made of +0.393 from spin–orbit coupling in second variation with smearing, +0.009 from removing the smearing and −0.097 from the dipolar fields between the atoms (without a sample's shape). Half the change in each element's spin–orbit energy is Nb +0.131, Mn +0.216, Ge +0.036. That splits what two elements cause together equally between them, and would add up to the first part if second order were exact.", "Orbital moments are means over a site's atoms, projected on orthogonalised (Löwdin) atomic orbitals, in second variation, and positive where parallel to the atom's spin.", "The dipolar part is summed over the spin density of the run without spin–orbit coupling. It leaves out each atom's field on itself, taking an atom to be all the points that lie nearest to it.", "In its projected form, r²SCAN sees the spin density only along the direction that is being tested, so a tilt of the spins away from that direction has no exchange field.", "The finest k-mesh has 3,456 points. The directions' energies are summed on it by tetrahedra, which have no smearing but converge more slowly with the k-mesh. The density, the spin and orbital moments and the elements' shares have a Gaussian smearing of 0.1 eV. The PAW data and the cutoff, of 528 eV, are the defaults of the DFT code.", "The remaining notes are on the crystal's structure and ground state.", "The crystal lies 57 meV per atom above another structure of this formula, in space group P-62m."]}, "run_times": {"this_property": ["r²SCAN single point (6 atoms, 432 k-points, spin-polarised): 11 s on 4 vCPUs (Intel Xeon).", "NumPy and SciPy, dipolar sum over the spin density: 2 s on 4 vCPUs (Intel Xeon).", "r²SCAN single point with force-theorem magnetic anisotropy, continued from the converged state (6 atoms, 432 k-points, 3,456-point k-mesh for the non-self-consistent bands, spin-polarised): 90 s on 4 vCPUs (Intel Xeon).", "Together these used 6.9 vCPU-minutes."]}}